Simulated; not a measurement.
{"formula": "CaAs", "space_group": "P-62m", "property": "point defect", "of": {"defect": "interstitial H"}, "method": {"name": "HSE06 supercell at one k-point, with the atoms held where r²SCAN+rVV10 left them after a search in PBEsol, and corrected for its size", "program": "VASP 6.6.1, with our DFT code for the band gap and the permittivities, and pydefect 0.10.1 for the correction", "known_error": "Hydrogen's levels were 0.09 eV from measured ones on average in eight semiconductors; those tests had no host whose gap r²SCAN closes."}, "notes": ["Only its likeliest places were calculated, so a lower one may have been missed. Only the nearest neighbours are listed, so longer bonds may be left out.", "A shallow level's depth isn't the hybrid's own, since the model takes its mass and permittivity from the study in r²SCAN."], "caution": "Some of these results are doubtful; see the notes after them.", "values": {"host_band_gap_eV": 0.39, "stable_charges": [0, -1], "transition_levels": [{"charges": "0/-1", "above_valence_band_eV": 0.05, "below_conduction_band_eV": 0.34, "kind": "shallow acceptor"}]}, "structure": {"cell": {"a": 7.831, "c": 5.884}, "sites": [["Ca", "3f", 0.3156, 0, 0], ["Ca", "3g", 0.6496, 0, 0.5], ["As", "2e", 0, 0, 0.2879], ["As", "4h", "1/3", "2/3", 0.2171]], "relaxed_in": "r²SCAN+rVV10", "starting_structure": "a measured one from the Crystallography Open Database"}, "ground_state": {"method": "r²SCAN+rVV10", "program": "our DFT code", "energy_above_hull_meV_per_atom": 0, "magnetic_order": "none"}, "notes_on_the_results": {"notes": ["Charges from +1 to −1 were calculated, in a supercell of 48 atoms whose images lie 9.8 Å apart. There, at one mean-value k-point, away from Γ, VASP relaxed 14 defect structures with PBEsol, and then, with r²SCAN+rVV10, the best at each charge that the defect held. A relaxation stops, often at its first step in the second functional, once it is predicted to gain under 4 meV more in the first or 8 meV in the second, and that gain is counted. One that runs out of steps may have up to 50 meV left. The size correction (after Kumagai and Oba) uses a static permittivity of 9.9 to 18.8 by axis. That permittivity may not be converged.", "VASP then ran HSE06 on three of the defect's structures and on the perfect cell, with the atoms held. Those are the states that were stable in r²SCAN or might become so, and the hybrid hasn't tested any other charge. The valence-band top is the perfect cell's highest level, moved by r²SCAN's step from its k-point to the true top, and the gap of 0.4 eV is HSE06's by our DFT code.", "As the Fermi level rises through the gap, the defect's charge goes from 0 to −1. (0/−1) is shallow: no deeper state of its hole was found, and a hydrogen-like model with a calculated band mass of 0.51 free-electron masses binds it by roughly 0.046 eV. No positive state was found to be stable in the gap (though the crossing (+1/−1) lies only 0.12 eV inside the valence band).", "Counting from the valence-band top, the study from r²SCAN+rVV10's energies, in the same gap, has (0/−1) shallow, about 0.046 eV from the valence-band top by a hydrogen-like model.", "At a charge of −1, it has 2 As at 1.74 Å.", "The remaining notes are on the crystal's structure and ground state.", "Learned potentials relaxed some other structures of this formula and put them higher, and DFT didn't calculate them, so one may still be lower.", "In r²SCAN+rVV10, a gap as narrow as this crystal's is often half the real one, or less."]}, "run_times": {"this_property": ["Our DFT code, r²SCAN single point, 2 runs (12 atoms): 14 s (36 k-points) and 25 s (441 k-points) on 4 vCPUs (AMD EPYC).", "Our DFT code, r²SCAN single point with band energies (12 atoms, 96 k-points, bands at 65 k-points): 18 s on 16 vCPUs (AMD EPYC).", "Our DFT code, r²SCAN single point with band energies, 2 runs (12 atoms, 96 k-points): 14 s (bands at 6 k-points) and 22 s (bands at 12 k-points) on 4 vCPUs (AMD EPYC).", "Our DFT code, HSE06 single point with band energies (12 atoms, 80 k-points, bands at 2 k-points): 1.9 min on 16 vCPUs (Intel Xeon).", "Our DFT code, r²SCAN single point with band energies (12 atoms, 80 k-points, bands at 4 k-points): 22 s on 4 vCPUs (Intel Xeon).", "Our DFT code, r²SCAN DFPT Γ-point phonons, permittivity and Born charges with their ground state (12 atoms, 96 k-points, 1,400-point k-mesh for the density and further k-points of its own for the field's response): 6.0 min on 16 vCPUs (Intel Xeon).", "pydefect, finite-size charge corrections, 16 runs: 2 to 3 s each on 4 vCPUs (AMD EPYC), summing to 34 s.", "Its runs, timed or not, include those on the perfect crystal, and the semilocal search for the defect's structures."]}}